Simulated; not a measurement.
{"formula": "CuGa3P2Se2", "space_group": "P-4m2", "property": "Raman spectrum", "method": {"name": "harmonic modes at Γ, from force constants, Born charges and Raman tensors by perturbation theory in r²SCAN, with Placzek's formula for a powder's areas at 532 nm and 300 K, off resonance", "program": "The DFT code, with our own scripts for the modes, their symmetries and their areas", "known_error": "In our tests on 40 insulators, half of 110 measured Raman lines were met within 1.4%, and nine in ten within 7%; the line of largest area was the one that is measured strongest in 8 of 10 crystals (whose spectra we took from memory), and no efficiency was set against a measured one."}, "notes": ["Strongest means of largest area. Widths aren't calculated, and a narrow line may stand taller.", "Only a few kinds of bond are examined in naming a mode's motion, so it may also stretch others.", "The remaining notes are on the crystal's structure and ground state.", "r²SCAN puts Cu's and Ag's filled d levels too high, so such a compound's gap is typically 0.6 to 1.1 eV too narrow, and can close."], "caution": "Some of these results are doubtful; see the notes after them.", "structure": {"cell": {"a": 3.884, "c": 11.143}, "sites": [["Cu", "1a", 0, 0, 0], ["Ga", "1d", 0, 0, 0.5], ["Ga", "2f", 0.5, 0.5, 0.2578], ["P", "2g", 0, 0.5, 0.3783], ["Se", "2g", 0, 0.5, 0.8745]], "relaxed_in": "r²SCAN", "starting_structure": "a calculated one, made by putting other elements into a structure from the Materials Project or the Crystallography Open Database and relaxing it with the learned potential PET-OMat"}, "values": {"lines_allowed_by_symmetry": 14, "strongest_line_cm-1": 252, "strongest_line_percent_of_area": 37, "strongest_line_efficiency_1e-9_per_cm_per_sr": 4000, "total_efficiency_1e-9_per_cm_per_sr": 11000, "lines": [{"frequency_cm-1": 61, "symmetry": "E", "area_percent_of_strongest": "<1", "kinetic_energy_and_motion": "Cu 42%, Se 35%, Ga 19%"}, {"frequency_cm-1": 78, "symmetry": "E", "area_percent_of_strongest": 19, "kinetic_energy_and_motion": "Ga 66%, Se 20%"}, {"frequency_cm-1": 100, "symmetry": "E", "area_percent_of_strongest": "<1", "kinetic_energy_and_motion": "Ga 77%, P 18%"}, {"frequency_cm-1": 129, "symmetry": "A1", "area_percent_of_strongest": 61, "kinetic_energy_and_motion": "Se 51%, Ga 43%"}, {"frequency_cm-1": 135, "symmetry": "B2", "area_percent_of_strongest": "<1", "kinetic_energy_and_motion": "Cu 59%, Ga 26%"}, {"frequency_cm-1": 185, "symmetry": "B2", "area_percent_of_strongest": "<1", "kinetic_energy_and_motion": "Se 42%, Cu 27%, Ga 27%; stretches Cu–Se"}, {"frequency_cm-1": 191, "symmetry": "E", "area_percent_of_strongest": 57, "kinetic_energy_and_motion": "Se 56%, Cu 43%; stretches Cu–Se"}, {"frequency_cm-1": 226, "symmetry": "E", "area_percent_of_strongest": 11, "kinetic_energy_and_motion": "Se 52%, Ga 48%"}, {"frequency_cm-1": 252, "symmetry": "A1", "area_percent_of_strongest": 100, "kinetic_energy_and_motion": "Se 49%, Ga 40%"}, {"frequency_cm-1": 262, "symmetry": "B2", "area_percent_of_strongest": "<1", "kinetic_energy_and_motion": "Ga 78%, Se 22%"}, {"frequency_cm-1": 352, "symmetry": "E", "area_percent_of_strongest": "<1", "kinetic_energy_and_motion": "P 77%, Ga 23%; stretches Ga–P"}, {"frequency_cm-1": 359, "symmetry": "E", "area_percent_of_strongest": "<1", "kinetic_energy_and_motion": "P 76%, Ga 24%; stretches Ga–P"}, {"frequency_cm-1": 366, "symmetry": "B2", "area_percent_of_strongest": 1, "kinetic_energy_and_motion": "P 73%, Ga 27%; stretches Ga–P"}, {"frequency_cm-1": 373, "symmetry": "A1", "area_percent_of_strongest": 17, "kinetic_energy_and_motion": "P 83%, Ga 16%; stretches Ga–P"}], "optical_modes_by_where_symmetry_allows_them": {"Raman": "3A1", "Raman and infrared": "4B2 + 7E"}, "mean_electronic_permittivity": 9.42}, "ground_state": {"method": "r²SCAN", "program": "dft", "energy_above_hull_meV_per_atom": 8, "magnetic_order": "none"}, "notes_on_the_results": {"notes": ["In the vibration at 252 cm⁻¹, with the largest move of an atom taken as 0.1 Å, the first-order changes of length include +0.01 to +0.04 Å for Ga–P (2.36 to 2.37 Å long), +0.06 Å for Cu–Se (2.39 Å long) and −0.12 Å for Ga–Se (2.44 Å long).", "For the three strongest lines, the sites with at least 15% of the kinetic energy are: Se (49%) and Ga2 (40%) in the A1 line at 252 cm⁻¹; Se (51%) and Ga2 (43%) in the A1 line at 129 cm⁻¹; Se (56%) and Cu (43%) in the E line at 191 cm⁻¹. An element's sites are numbered in the structure's order.", "With a least direct gap of only 0.85 eV in r²SCAN, the Raman strengths are rough, and in our test a gap of 1.2 eV gave ZnO the wrong strongest line. They grow fast as a gap narrows, so any error in the gap shows in them, and a laser of 2.33 eV that is near the real gap, or above it, gives other strengths, by resonance.", "Polar modes are given at their transverse frequencies, with only the Raman area that is scattered within about 15 cm⁻¹ of those. Their longitudinal and oblique waves scatter at other frequencies, up to 384 cm⁻¹, and are left out of the lines, the total and the shares.", "A separate calculation of its harmonic spectrum, by frozen waves, found no imaginary mode at its own wavevectors."]}, "run_times": {"this_property": ["r²SCAN DFPT Γ-point phonons, permittivity and Born charges with their ground state (8 atoms, 128 k-points, further k-points of its own for the field's response): 39 s on 16 vCPUs (AMD EPYC).", "r²SCAN DFPT Raman tensors and χ⁽²⁾ with their ground state (8 atoms, 72 k-points, 1,536-point k-mesh for the density and further k-points of its own for the field's response): 8.3 min on 16 vCPUs (AMD EPYC).", "Together these used 2.4 vCPU-hours."]}}